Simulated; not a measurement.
{"formula": "La8Ag2C", "space_group": "C2/m", "property": "Bader charges", "method": {"name": "r²SCAN, with Bader's analysis of the density", "program": "our DFT code", "known_error": "In our tests on over 100 crystals, our DFT code's and VASP's mean charges of an element differed by 0.01 e in the median, and by about 0.3 e at most, in perchlorates, where our DFT code's match a calculation with all the electrons."}, "notes": ["Sites are numbered by element in the order of the structure's list, and are given only where an element's atoms differ by 0.05 e or more.", "A Bader charge is not an oxidation state: in a salt it's usually smaller, and in an alloy it also counts how the atoms share the space.", "Our own script averages the atoms' charges, and gives any maximum of the density on a bond between two like atoms of a non-metal or metalloid to those atoms.", "Electrons between the atoms, as in an electride, count as an atom's unless the density has a maximum there.", "The remaining notes are on the crystal's structure and ground state.", "r²SCAN can give a metal moments that are too large, or that the real one lacks, and can choose the wrong order."], "caution": "The crystal's structure or ground state is in some doubt; see the notes after the results.", "values": {"mean_charges_e": {"La": 0.62, "Ag": -1.47, "C": -2.0}, "charges_of_unlike_sites_e": {"La1": 0.18, "La2": 0.95, "La3": 0.33, "La4": 1.01}, "mean_basin_volumes_Å3": {"La": 32.6, "Ag": 35.1, "C": 18.9}}, "structure": {"cell": {"a": 18.913, "b": 3.895, "c": 9.597, "beta": 98.28}, "sites": [["La", "4i", 0.0932, 0, 0.5343], ["La", "4i", 0.138, 0, 0.0044], ["La", "4i", 0.2916, 0, 0.6509], ["La", "4i", 0.4864, 0, 0.8088], ["Ag", "4i", 0.3224, 0, 0.2398], ["C", "2a", 0, 0, 0]], "relaxed_in": "r²SCAN", "starting_structure": "a calculated one from the Alexandria database"}, "ground_state": {"method": "r²SCAN", "program": "our DFT code", "energy_above_hull_meV_per_atom": 42, "magnetic_order": "ferromagnetic", "kind_of_order_is_decided_in_this_method": false}, "notes_on_the_results": {"notes": ["The remaining notes are on the crystal's structure and ground state.", "The magnetic order is undecided, since the lowest states are too close to rank with confidence."]}, "run_times": {"this_property": ["Our DFT code, r²SCAN single point with Bader charges (11 atoms, 320 k-points, spin-polarised): 2.2 min on 16 vCPUs (AMD EPYC)."]}}